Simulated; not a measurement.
{"step": "MoO2I2* + Si* → MoO2I* + SiI*", "face": "Mo(110)", "about": "Part of a network of reactions for the thermal atomic layer deposition of Mo on itself. The slab was cut from the crystal at rev-vdW-DF2's lattice (a = 3.149 Å), and is 6.7 Å thick, with its lowest 50% of atoms held. In rev-vdW-DF2's tests of this slab with Cl, CO and an adatom, a finer k-mesh than the energies' moved an energy of adsorption by up to 0.03 eV (1.5%), a wider cell (where the site was the same) by 0.02 eV (0.8%), and more held layers by 0.02 eV (0.9%), where the percentages are of those energies' mean size. ", "method": "Plane-wave PAW DFT in our DFT code. rev-vdW-DF2 made the structures and vibrations, from starts that learned potentials proposed, and r²SCAN+rVV10, optB88-vdW and RPBE are single points on those structures. optB88-vdW is close kin to rev-vdW-DF2, so their agreement shows little, and RPBE has no dispersion, so it binds large fragments too weakly. A star marks what is adsorbed. Each fragment is alone in its cell on a clean face, where a film that grows is crowded and rough. Energies are electronic, with no zero-point energy unless they say so. The slab is Mo64, with its lowest 32 atoms held, in a cell of 1.12 nm² by 25 Å, with a dipole correction. Its k-mesh is 2×2 shifted for structures and 3×3 for energies, which are extrapolated from a Gaussian smearing of 0.2 eV. Each energy had a search for lower electronic states. rev-vdW-DF2's also tested for a magnet, and the other methods have spin only where it found one. Wavenumbers are with the slab held still, so by the reduced mass the stretch of a bond to one of its atoms is too low, by up to about half where that atom is much the lighter. Reactants and products are each at their lowest found, and apart, from runs that aren't among those timed here. For a metal complex that any cycle doses, a whole silane, H2, O2, O3 and N2O, that is only among the forms in which it lands from the gas. Atoms count as bonded within 1.22 times the sum of their covalent radii plus 0.1 Å, and hollows of different stacking aren't told apart.", "search": "The learned potential PET-MAD began 36 scans and 80 guesses with the bonds half made, and refined the lowest. Another learned potential climbed from 32 copies of the lowest tops. DFT tried 2 of the lowest paths, and a lower one may exist. Moves between sites and conformers are taken to be faster than the step. One calculator jumped between all these structures, which is the likely cause of any warning on its trajectory's energy.", "known_errors": ["Against 15 barriers of small molecules on Ru, Rh, Ir and NiAl, derived from measurements (three are those of functionals that match molecular beams, one of them RPBE), the mean absolute error was 0.41 eV (46% of the mean size) in rev-vdW-DF2, 0.50 (55%) in r²SCAN+rVV10, 0.35 (39%) in optB88-vdW and 0.16 (18%) in RPBE. On average rev-vdW-DF2 put the 7 from the gas 0.56 eV (77%) too low, the 5 splittings on the surface 0.29 eV (31%) too low and the 3 recombinations 0.28 eV (22%) too high. In rev-vdW-DF2, 29 differences between them of over 0.2 eV (0.87 on average) were 58% off, and 86% had the right sign. So rev-vdW-DF2 missed our pass mark (0.2 eV and 25%, with differences under 50% off and 85% right in sign). RPBE met it. Trends between faces are barely tested. No measured case had a halogen, a precursor or a large ligand, or was on Mo or a silicide.", "In all 26 whole reactions that were checked against tabulated enthalpies (of metal halides, carbonyls and RuO₄), all four methods put the way from the gaseous precursor to the film too far uphill, by a mean 1.6 to 1.9 eV a molecule (47% to 57% of the mean size). Their spread doesn't show this error, and how it's shared among the steps is unknown.", "A random 162 steps were searched again on PET-MAD alone, about three times as hard and from another seed. In rev-vdW-DF2 its top was over 0.1 eV lower (about 14% of a typical barrier) in 24, and that much higher in 11. Only 10 of the lower ones were converged saddles that lead to the products, and those were at most 0.5 eV lower.", "As a test of the program alone, VASP made r²SCAN+rVV10 single points on the same structures for 1099 steps of smaller fragments without spin. Its barriers differed from our DFT code's by a mean 0.004 eV (0.6% of their mean size), and by at most 0.03."], "outcome": "The top is a saddle that was converged on DFT's forces, with a negative curvature along its mode. DFT relaxations from its two sides gave the structures before and after it. Those could stop at 0.05 eV/Å, so either may be a shelf and no true minimum.", "top_above_the_reactants_eV": {"rev-vdW-DF2": 1.45, "r²SCAN+rVV10": 1.54, "optB88-vdW": 1.37, "RPBE": 1.18, "range": "0.36 eV, 26% of their mean size (0.17 eV without RPBE)"}, "reaction_energy_eV": {"rev-vdW-DF2": 0.94, "r²SCAN+rVV10": 1.07, "optB88-vdW": 0.88, "RPBE": 0.53, "range": "0.54 eV, 63% of their mean size (0.19 eV without RPBE)", "signs": "agree"}, "rates": {"about": "By transition-state theory, at kT/h over the highest in free energy of the top and the two sides, with no tunnelling, diffusion or count of equivalent paths. Where two fragments meet, a constant is per site, and is to be multiplied by both coverages. The adsorbate's atoms vibrate harmonically on a rigid slab, with imaginary modes and those under 50 cm⁻¹ raised to that, which understates the entropy of what is loosely bound.", "°C": [200, 300, 400], "forward": {"rev-vdW-DF2_zero_point_change_to_the_top_eV": -0.03, "rev-vdW-DF2_prefactor_over_the_top_at_300_°C_per_s": "7.3e+12", "log10_rate_constant_per_s": {"rev-vdW-DF2": [-2.4, 0.3, 2.2], "r²SCAN+rVV10": [-3.3, -0.4, 1.6], "optB88-vdW": [-1.5, 1.1, 2.8], "RPBE": [0.5, 2.7, 4.3], "range": [3.8, 3.1, 2.7], "range_without_RPBE": [1.8, 1.5, 1.2]}}, "backward": {"rev-vdW-DF2_zero_point_change_to_the_top_eV": -0.02, "rev-vdW-DF2_prefactor_over_the_top_at_300_°C_per_s": "3.7e+12", "log10_rate_constant_per_s": {"rev-vdW-DF2": [7.3, 8.3, 8.9], "r²SCAN+rVV10": [7.8, 8.7, 9.3], "optB88-vdW": [7.6, 8.5, 9.1], "RPBE": [5.9, 7.1, 7.9], "range": [1.9, 1.6, 1.4], "range_without_RPBE": [0.5, 0.4, 0.4]}}}, "in_rev-vdW-DF2": {"apart": {"MoO2I2*": "Mo to 4 Mo; I to 4 Mo (×2); O to 3 Mo (×2)", "Si*": "Si to 4 Mo", "MoO2I*": "Mo to 4 Mo; I to 3 Mo; O to 3 Mo (×2)", "SiI*": "Si to 4 Mo"}, "along_the_path": {"before": {"eV_against_the_top_on_the_structures_mesh": -0.86, "parting_Mo1–I2_Å": 2.9, "forming_I2–Si6_Å": 3.4, "bonded": "Mo to 4 Mo; I to 3 Mo; I to 4 Mo; O to 3 Mo (×2); Si to 4 Mo"}, "top": {"eV_against_the_top_on_the_structures_mesh": 0.0, "parting_Mo1–I2_Å": 3.89, "forming_I2–Si6_Å": 2.59, "bonded": "Mo to 4 Mo; I to 3 Mo; O to 3 Mo (×2); Si to 4 Mo"}, "after": {"eV_against_the_top_on_the_structures_mesh": -0.17, "parting_Mo1–I2_Å": 5.57, "forming_I2–Si6_Å": 2.49, "bonded": "Mo to 4 Mo; I to 3 Mo; O to 3 Mo (×2); Si to 4 Mo"}}, "at_the_top": {"bonds_to_the_slab_Å": {"Mo1–Mo(s)": [2.46, 2.47, 2.75, 3.04], "I3–Mo(s)": [2.89, 2.9, 3.14], "O4–Mo(s)": [2.11, 2.12, 2.19], "O5–Mo(s)": [2.11, 2.13, 2.21], "Si6–Mo(s)": [2.45, 2.47, 2.76, 2.81]}, "own_bonds_Å": {"Mo1–I3": 2.9, "Mo1–O4": 2.25, "Mo1–O5": 2.18, "I2–Si6": 2.59}, "bader_charge_e": -2.45, "bader_charges_e": {"Mo1": 0.66, "I2": -0.42, "I3": -0.4, "O4": -1.11, "O5": -1.12, "Si6": -0.07}, "work_function_eV": {"clean": 4.84, "with_it": 4.64}, "d_band_centre_of_the_bonded_atoms_when_clean_eV": -0.21, "largest_move_of_a_slab_atom_Å": 0.25, "wavenumbers_cm-1": "33i 21 42 66 76 106 126 142 147 192 238 256 293 331 343 373 435 443", "structure_Å": "Mo1 0.00 0.00 1.85; I2 -0.71 -3.30 3.79; I3 2.83 -0.05 2.45; O4 -0.49 2.15 1.43; O5 -2.13 -0.24 1.43; Si6 -1.11 -4.92 1.82; Mo(s) -0.97 -1.22 -0.05; Mo(s) -2.07 1.48 0.18; Mo(s) 1.70 -1.20 0.05; Mo(s) 0.85 1.38 -0.01; Mo(s) 4.50 -1.21 0.06; Mo(s) 3.50 1.40 0.03; Mo(s) -0.19 3.89 0.13; Mo(s) -3.69 -1.11 0.13; Mo(s) -1.99 -6.34 0.03; Mo(s) -2.84 -3.74 0.03; Mo(s) 0.69 -6.28 0.14; Mo(s) -0.05 -3.68 -0.03"}}, "notes_on_the_results": {"doubts": ["MoO2I* is 0.47 eV higher in rev-vdW-DF2 in the lowest pose found with no bond past the usual limit."]}, "run_times": ["a search for a fragment's poses with the learned potential PET-MAD (69 atoms): 658 s on 16 vCPUs (AMD EPYC).", "a search for a step's saddles with the learned potential PET-MAD (70 atoms): 1,283 s on 16 vCPUs (AMD EPYC).", "rev-vdW-DF2 search for a saddle and its ends in our DFT code, with the learned potential PET-MAD choosing the steps, 2 runs (70 atoms): 903 to 1,443 s each on 16 vCPUs (AMD EPYC, Intel Xeon).", "rev-vdW-DF2 relaxation of a slab in our DFT code (64 atoms): 29 s on 16 vCPUs (AMD EPYC).", "rev-vdW-DF2 single point on a slab in our DFT code, with a search for lower electronic states, 3 runs (64 to 70 atoms): 20 to 306 s each on 16 vCPUs (AMD EPYC).", "r²SCAN+rVV10 single point on a slab in our DFT code, with a search for lower electronic states, 2 runs (64 to 70 atoms): 166 to 337 s each on 16 vCPUs (AMD EPYC, Intel Xeon).", "optB88-vdW single point on a slab in our DFT code, with a search for lower electronic states, 2 runs (64 to 70 atoms): 41 to 52 s each on 16 vCPUs (AMD EPYC).", "RPBE single point on a slab in our DFT code, with a search for lower electronic states, 2 runs (64 to 70 atoms): 45 to 87 s each on 16 vCPUs (AMD EPYC, Intel Xeon).", "searches for saddles and their ends with a learned potential, and not DFT (70 atoms): 7 s on one shared H100.", "rev-vdW-DF2 force constants of an adsorbate by finite differences in our DFT code (70 atoms): 516 s on 16 vCPUs (AMD EPYC)."]}